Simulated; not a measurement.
{"subject": "a clean grain boundary", "material": "Al (fcc)", "boundary": "Σ37 (750)[001] symmetric tilt boundary", "method": "Plane-wave PAW DFT in our DFT code, at 0 K, without vibrations or spin–orbit coupling. The cell is a periodic bicrystal of 120 atoms, with two equivalent boundaries about 14 Å apart. r²SCAN relaxed its atoms (to 0.01 eV/Å, from a shaken start in place of the program's test for saddles) and its third vector, with the other two held at r²SCAN's bulk lattice. The boundary's energy is the bicrystal's excess over the perfect crystal, on the same k-points in the plane. The work of separation is the energy to part one boundary into two faces in the same repeat, so it has no plastic work and no larger reconstruction. The faces are as the cut leaves them, and may keep part of the boundary. r²SCAN relaxed the faces on a coarser mesh, and their energy is on the bicrystal's. The values in PBEsol and RPBE are single points on r²SCAN's structures, scaled evenly to each method's own bulk volume. The bicrystal's mesh has 84 k-points, a Gaussian smearing of 0.15 eV is extrapolated to none, and the smooth cutoff's middle is 450 eV in r²SCAN, 450 eV in PBEsol and 450 eV in RPBE. The search for lower electronic states was on for these energies.", "search": "Potentials only proposed the structures. 1,211 trials, many with annealing, varied the grains' slide and the boundary's number of atoms, in repeats of up to 2 coincidence cells. Most ran on the learned potential NEP89, and the learned potential PET-MAD ranked the best. The first two searches, which were independent, ended on the same energy. r²SCAN relaxed 5 candidates, and this is the lowest that ended soundly, or the simplest within 0.003 J/m² plus 0.7% of it. The cut is the weakest that the potential found among 89 flat and wavy ones, with the two weakest compared in r²SCAN.", "lab_check": "This sort missed its lab check, of clean boundaries in metals. The median of three of our higher-energy boundaries stood for a polycrystal. The energies were measured hot, and ours are at 0 K. Works of separation are unchecked.", "our_tests": "These are of samples from all our crystals. Of 62 boundaries searched again, about three times as long and from other seeds, 4 fell by 3 to 5% in energy and no other by over 1%. In 30, grains 1.7 times as thick changed the energy by 1.3% on average (at most 6.5%), and the excess volume by 0.03 Å (10% of its mean). Relaxing 13 again, with no symmetry and the program's own tolerances and test for saddles, left 12 within 0.5%, while one grain of the other transformed. On six, VASP's r²SCAN was within 3% of our DFT code's in the work of separation, and in the energy within 4%, or 0.003 J/m² for a twin of 0.02.", "geometry": {"relation": "The upper grain is the lower one turned by 180° about the boundary's normal.", "disorientation_deg": 18.9, "lower_grain's_directions": {"x": "[001]", "y": "[5-70]"}, "r²SCAN_lattice_constants_A": [3.995, 3.995, 3.995], "in_series": ["symmetric tilt about [001], at 71.1° (the tilt angle, which is 0° on (100))"]}, "boundary_energy_J_m2": {"r²SCAN": 0.578, "PBEsol": 0.493, "RPBE": 0.439}, "work_of_separation_J_m2": {"r²SCAN": 1.75, "PBEsol": 1.91, "RPBE": 1.45}, "agreement": "The methods agree on the sign of the boundary's energy, and span 24% of r²SCAN's value. The methods agree on the sign of the work of separation, and span 26% of r²SCAN's value.", "r²SCAN_plain_faces": {"about": "r²SCAN relaxed the perfect crystal's slab, 14 Å thick or more and in its smallest repeat, at the flat cut on this plane that the potential found weakest. Where the grains' planes differ, it's the mean of their two slabs. The work to those faces is the work of that cleaving less the boundary's energy.", "work_of_cleaving_the_perfect_crystal_J_m2": 2.31, "work_of_separation_to_those_faces_J_m2": 1.73}, "r²SCAN_form": {"about": "A bond joins atoms within 3.41 Å. An atom is disturbed if its nearest shells, of twelve or more atoms, lie, as a root mean square, over a tenth of the shortest bond from their places in either grain. A hole's radius is the distance from its middle to the nearest nucleus. Counts are for one boundary.", "excess_volume_A3_per_A2": 0.32, "repeat_in_coincidence_cells": 1, "repeat's_area_A2": 68.6, "the_boundary's_plane_is": "a mirror", "disturbed_atoms_per_nm2": 18.9, "net_bonds_missing_per_nm2": 8.7, "bonds_cut_in_separation_per_nm2": 46.6, "shortest_distances_A": {"bicrystal": {"Al–Al": 2.52}, "bulk": {"Al–Al": 2.82}}, "roomiest_hole's_radius_A": {"bicrystal": 2.29, "bulk": 2.0}}, "r²SCAN_sites": {"about": "The 12 most disturbed of the boundary's unlike sites, and then the bulk's.", "columns": ["element", "height_over_the_boundary_A", "in_each_repeat", "bonds", "shortest_bond_A", "mean_bond_A", "voronoi_volume_A3"], "rows": [["Al", 0.0, 1, 13, 2.94, 3.05, 19.9], ["Al", 1.26, 2, 10, 2.52, 2.73, 15.7], ["Al", 0.0, 1, 13, 2.9, 3.01, 19.2], ["Al", 1.27, 2, 10, 2.54, 2.76, 16.3], ["Al", 0.0, 1, 11, 2.76, 2.82, 16.8], ["Al", 0.0, 1, 11, 2.7, 2.78, 16.2], ["Al", 2.08, 2, 11, 2.73, 2.87, 17.7], ["Al", 2.04, 2, 11, 2.7, 2.85, 17.3], ["Al", 0.0, 1, 12, 2.81, 2.87, 16.6], ["Al", 1.47, 2, 12, 2.74, 2.9, 17.2], ["Al", 1.4, 2, 12, 2.76, 2.82, 15.9], ["Al", 1.45, 2, 12, 2.71, 2.87, 16.7], ["Al", "bulk", null, 12, 2.82, 2.82, 15.9]]}, "r²SCAN_other_forms": [{"repeat_in_coincidence_cells": 2, "boundary_energy_J_m2": 0.578, "excess_volume_A3_per_A2": 0.4}, {"repeat_in_coincidence_cells": 2, "boundary_energy_J_m2": 0.591, "excess_volume_A3_per_A2": 0.38}], "r²SCAN_structure": {"about": "The relaxed bicrystal, in Cartesian Å. One boundary lies at z = 14.25, and the other at about 0.", "cell": [[3.995, 0.0, 0.0], [0.0, 17.182, 0.0], [0.0, 0.0, 28.504]], "atoms": ["Al 2.00 12.67 0.00", "Al 0.00 2.68 0.00", "Al 2.00 9.64 0.00", "Al 0.00 16.88 0.00", "Al 2.00 6.78 0.00", "Al 0.00 5.30 1.26", "Al 2.00 15.32 1.27", "Al 0.00 8.14 1.40", "Al 2.00 1.01 1.45", "Al 0.00 10.98 1.47", "Al 2.00 3.65 2.04", "Al 0.00 13.65 2.08", "Al 2.00 6.51 2.69", "Al 0.00 16.52 2.73", "Al 2.00 9.34 2.87", "Al 0.00 2.08 3.15", "Al 2.00 12.07 3.21", "Al 0.00 4.84 3.84", "Al 2.00 14.84 3.88", "Al 0.00 7.69 4.18", "Al 2.00 0.47 4.33", "Al 0.00 10.47 4.46", "Al 2.00 3.22 4.86", "Al 0.00 13.23 4.91", "Al 2.00 6.03 5.39", "Al 0.00 16.02 5.49", "Al 2.00 8.84 5.72", "Al 0.00 1.62 5.98", "Al 2.00 11.62 6.07", "Al 0.00 4.39 6.55", "Al 2.00 14.40 6.61", "Al 0.00 7.19 6.96", "Al 2.00 0.00 7.13", "Al 0.00 9.99 7.29", "Al 2.00 2.79 7.64", "Al 0.00 12.79 7.70", "Al 2.00 5.56 8.18", "Al 0.00 15.56 8.27", "Al 2.00 8.34 8.53", "Al 0.00 1.16 8.76", "Al 2.00 11.15 8.86", "Al 0.00 3.96 9.34", "Al 2.00 13.96 9.39", "Al 0.00 6.71 9.79", "Al 2.00 16.71 9.92", "Al 0.00 9.49 10.07", "Al 2.00 2.34 10.37", "Al 0.00 12.34 10.41", "Al 2.00 5.11 11.04", "Al 0.00 15.10 11.10", "Al 2.00 7.84 11.38", "Al 0.00 0.67 11.52", "Al 2.00 10.67 11.56", "Al 0.00 3.53 12.18", "Al 2.00 13.53 12.21", "Al 0.00 6.21 12.78", "Al 2.00 16.17 12.81", "Al 0.00 9.04 12.85", "Al 2.00 1.86 12.98", "Al 0.00 11.88 12.99", "Al 2.00 4.51 14.25", "Al 0.00 14.50 14.25", "Al 2.00 7.54 14.25", "Al 0.00 0.30 14.25", "Al 2.00 10.40 14.25", "Al 0.00 11.88 15.51", "Al 2.00 1.86 15.52", "Al 0.00 9.04 15.65", "Al 2.00 16.17 15.70", "Al 0.00 6.21 15.72", "Al 2.00 13.53 16.29", "Al 0.00 3.53 16.33", "Al 2.00 10.67 16.94", "Al 0.00 0.67 16.99", "Al 2.00 7.84 17.12", "Al 0.00 15.10 17.40", "Al 2.00 5.11 17.47", "Al 0.00 12.34 18.09", "Al 2.00 2.34 18.13", "Al 0.00 9.49 18.43", "Al 2.00 16.71 18.58", "Al 0.00 6.71 18.71", "Al 2.00 13.96 19.11", "Al 0.00 3.96 19.17", "Al 2.00 11.15 19.65", "Al 0.00 1.16 19.74", "Al 2.00 8.34 19.97", "Al 0.00 15.56 20.23", "Al 2.00 5.56 20.33", "Al 0.00 12.79 20.80", "Al 2.00 2.79 20.86", "Al 0.00 9.99 21.22", "Al 2.00 0.00 21.38", "Al 0.00 7.19 21.54", "Al 2.00 14.40 21.89", "Al 0.00 4.39 21.96", "Al 2.00 11.62 22.43", "Al 0.00 1.62 22.52", "Al 2.00 8.84 22.78", "Al 0.00 16.02 23.02", "Al 2.00 6.03 23.11", "Al 0.00 13.23 23.59", "Al 2.00 3.22 23.64", "Al 0.00 10.47 24.04", "Al 2.00 0.47 24.17", "Al 0.00 7.69 24.33", "Al 2.00 14.84 24.62", "Al 0.00 4.84 24.66", "Al 2.00 12.07 25.29", "Al 0.00 2.08 25.35", "Al 2.00 9.34 25.63", "Al 0.00 16.52 25.77", "Al 2.00 6.51 25.81", "Al 0.00 13.65 26.43", "Al 2.00 3.65 26.46", "Al 0.00 10.98 27.03", "Al 2.00 1.01 27.06", "Al 0.00 8.14 27.10", "Al 2.00 15.32 27.23", "Al 0.00 5.30 27.24"]}, "run_times": ["search for the boundary's low forms, on the learned potential NEP89 (in LAMMPS) and the learned potential PET-MAD, 2 runs: 502 to 527 s each on 16 vCPUs (Intel Xeon).", "r²SCAN relaxation of the bulk, in our DFT code (1 atoms): 8 s on 16 vCPUs (AMD EPYC).", "r²SCAN relaxation of one form of the boundary, with single points of it and of the perfect crystal, in our DFT code, 3 runs (118 to 120 atoms): 216 to 759 s each on 16 vCPUs (AMD EPYC, AMD EPYC 9755, Intel Xeon).", "r²SCAN relaxation of one form of the boundary, with single points of it and of the perfect crystal, in our DFT code, 2 runs (234 to 240 atoms): 125 to 236 s each on 32 vCPUs (AMD EPYC, Intel Xeon).", "r²SCAN single points of the bicrystal and the perfect crystal, in our DFT code, 3 runs (120 to 240 atoms): 257 to 574 s each on 32 vCPUs (AMD EPYC 9755, Intel Xeon).", "search for the weakest cut, on the learned potential PET-MAD (120 atoms): 100 s on 16 vCPUs (AMD EPYC).", "r²SCAN relaxation and single point of the cleaved cell, in our DFT code, 2 runs (120 atoms): 203 to 267 s each on 32 vCPUs (Intel Xeon).", "PBEsol relaxation of the bulk, in our DFT code (1 atoms): 8 s on 16 vCPUs (AMD EPYC).", "PBEsol single points of the bicrystal and the perfect crystal, in our DFT code (120 atoms): 282 s on 16 vCPUs (AMD EPYC 9755).", "PBEsol single point of the cleaved cell, in our DFT code (120 atoms): 186 s on 32 vCPUs (AMD EPYC 9755).", "RPBE relaxation of the bulk, in our DFT code (1 atoms): 9 s on 16 vCPUs (AMD EPYC).", "RPBE single points of the bicrystal and the perfect crystal, in our DFT code (120 atoms): 215 s on 16 vCPUs (Intel Xeon).", "RPBE single point of the cleaved cell, in our DFT code (120 atoms): 151 s on 32 vCPUs (Intel Xeon).", "search for the perfect crystal's weakest flat cut, on the learned potential PET-MAD (61 atoms): 30 s on 8 vCPUs (AMD EPYC).", "r²SCAN relaxation and single point of the cleaved cell, in our DFT code (61 atoms): 113 s on 16 vCPUs (Intel Xeon)."]}